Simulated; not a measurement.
{"formula": "BaCuSF", "space_group": "P4/nmm", "property": "the band gap in LAK, TASK, mTASK or HLE17, semilocal stand-ins for a hybrid", "method": {"name": "a meta-GGA made for gaps, starting from the crystal as relaxed in r²SCAN", "program": "VASP 6.6.1", "settings": {"functional": "TASK"}, "run_in": "TASK", "in_general": "Each meta-GGA is self-consistent on the ground state's structure and magnetic order, without spin–orbit coupling. Against measured gaps, our mean signed errors for s–p semiconductors and for insulators over 4.5 eV were: TASK +0.1 and −0.5 eV, mTASK +0.4 and +0.5, LAK −0.2 and −2.4, HLE17 −0.3 and −1.7, and r²SCAN −0.6 and −2.5. All were low for oxides with empty d shells, and TASK averaged −0.7 in oxides and fluorides. VASP gives the levels, and our own scripts find the band edges. Any check in GPAW calls Libxc through a wrapper of our own for LAK and HLE17, and makes some of its PAW files afresh."}, "values": {"band_gap_in_TASK_in_eV": 2.45, "excess_of_the_least_direct_gap_over_the_band_gap_in_TASK_in_eV": 0}, "structure": {"origin_choice": 2, "cell": {"a": 4.092, "c": 9.071}, "sites": [["Ba", "2c", 0.25, 0.25, 0.3209], ["Cu", "2a", 0.75, 0.25, 0], ["S", "2c", 0.25, 0.25, 0.8568], ["F", "2b", 0.75, 0.25, 0.5]], "relaxed_in": "r²SCAN", "starting_structure": "a calculated one from the Materials Project"}, "notes_on_the_results": {"notes": ["Band gap in TASK, by VASP, on the structure that r²SCAN gave: 2.45 eV, direct, at Γ.", "Band gap in r²SCAN itself, by our DFT code in the ground state: 1.86 eV, direct, at Γ."]}, "run_times": {"this_calculation": ["VASP, TASK ground state and band-edge search (8 atoms, 64 k-points): 3.2 min on 16 vCPUs (AMD EPYC)."]}}